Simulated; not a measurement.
{"formula": "MnCr2S4", "space_group": "Fd-3m", "property": "the elastic constants, and the bulk, shear and Young's moduli, in a hybrid", "method": {"name": "small strains in a hybrid, starting from the crystal as relaxed in r²SCANh", "program": "dft", "run_in": "r²SCANh", "as_run": ["The DFT code strained the relaxed crystal in r²SCANh. Its stresses aren't corrected for its coarse k-mesh, since we make no such correction for a magnetic insulator."], "in_general": "The crystal is strained slightly along each independent direction, in the hybrid that relaxed it and its own magnetic order. Each cell's atoms are relaxed on a coarse k-mesh, and r²SCAN's change of stress on a fine one corrects for that, except in a magnetic or correlated insulator, or where a strain nearly closes r²SCAN's gap. The moduli are Hill's means at 0 K. The DFT code relaxes the crystal and each strained cell's atoms, and gives the stresses. Our own scripts combine them and fit the constants."}, "notes": ["The DFT code strained the relaxed crystal in r²SCANh. Its stresses aren't corrected for its coarse k-mesh, since we make no such correction for a magnetic insulator."], "structure": {"origin_choice": 2, "cell": {"a": 10.142}, "sites": [["Mn", "8a", 0.125, 0.125, 0.125], ["Cr", "16d", 0.5, 0.5, 0.5], ["S", "32e", 0.2615, 0.2615, 0.2615]], "relaxed_in": "r²SCANh", "starting_structure": "a measured one from the Crystallography Open Database"}, "values": {"bulk_modulus_in_GPa": 92, "shear_modulus_in_GPa": 38, "Young's_modulus_in_GPa": 100}, "notes_on_the_results": {"notes": ["Elastic constants in GPa (atoms relaxed under strains of about 1%): C₁₁ = 128, C₁₂ = 74.5, C₄₄ = 47.5.", "A polycrystal, by Hill's mean: bulk modulus 92.4 GPa, shear modulus 37.8 GPa, Young's modulus 99.7 GPa, Poisson's ratio 0.32."]}, "run_times": {"this_calculation": ["r²SCANh relaxation in a fixed cell for the elastic constants, 3 runs (14 atoms, 3×3×3 k-mesh, spin-polarised): from 30 s to 54 s (both of those: 3 steps) on 16 vCPUs, summing to 2.1 min."]}}